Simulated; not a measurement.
{"formula": "TaHPo2", "space_group": "R3m", "property": "spin–orbit splittings at the band edges", "method": {"name": "r²SCAN with spin–orbit coupling", "program": "dft", "known_error": "In our tests on 11 semiconductors with no atom heavier than tellurium, r²SCAN's split-off energies were typically 5% under the measured ones (in Carrier and Wei, arXiv:cond-mat/0403409), while its gaps are usually too narrow, and its spin splittings have had only one test against measurement (Sakano et al., arXiv:1205.3005)."}, "notes": ["The bands, and so the gap, were made self-consistent with spin–orbit coupling, with no atom moved.", "Coordinates of k are in the reciprocal axes of the conventional cell.", "The remaining notes are on the crystal's structure and ground state.", "Nearly all the compounds of Po from which the hull is built are copies of like elements' compounds, so a missing competing phase is likelier than usual.", "Without spin–orbit coupling, the gap in r²SCAN+rVV10 of a compound of Pb, Bi or Po can be far wider than the real one, as it is in PbTe and Bi₂Te₃.", "With spin–orbit coupling a gap in r²SCAN+rVV10 is usually too narrow, so it needn't be nearer the real one than the gap without."], "values": {"r²SCAN_gap_without_the_coupling_eV": 1.11, "r²SCAN_gap_with_the_coupling_eV": 0.73, "valence_top_at": "near k = (0, 0, 1.39)", "conduction_bottom_at": "near k = (0.17, 0.17, 0)", "valence_spin_splitting_meV": 2, "valence_spin_splitting_coefficient_α_eV_Å": "under 0.05", "conduction_spin_splitting_meV": 160}, "structure": {"cell": {"a": 3.674, "c": 22.647}, "sites": [["Ta", "3a", 0, 0, 0], ["H", "3a", 0, 0, 0.3331], ["Po", "3a", 0, 0, 0.5782], ["Po", "3a", 0, 0, 0.7549]], "relaxed_in": "r²SCAN+rVV10", "starting_structure": "a guess, made by putting other elements into another crystal's structure, with its cell estimated from like compounds, by learned potentials and a fit to DFT's volumes"}, "ground_state": {"method": "r²SCAN+rVV10", "program": "dft", "energy_above_hull_meV_per_atom": 0, "magnetic_order": "none"}, "notes_on_the_results": {"notes": ["Without the coupling, neither edge is a threefold level that lies clear of the other bands, so no split-off energy is given.", "Spins at the valence edge: the band's two branches lie 1.5 meV apart. The edge lies 0.030 Å⁻¹ from the zone-boundary point k = (0, 0, 1.5), where time reversal makes them meet, and under 1 meV higher than the band there. Near that point they have no splitting that is linear in k, or one with a coefficient under 0.05 eV Å. The fit gives about 0.025, which is too small to be resolved here.", "Spins at the conduction edge: the band's two branches lie 159 meV apart. The edge is a valley away from the k-points at which time reversal makes them meet, so it has no linear coefficient."]}, "run_times": {"this_property": ["r²SCAN single point, 2 runs (4 atoms): 5 s (100 k-points) and 13 s (400 k-points) on 4 vCPUs (Intel Xeon).", "r²SCAN single point with band energies, 3 runs (4 atoms, 100 k-points): from 13 s (bands at 48 k-points) to 17 s (bands at 73 k-points) on 4 vCPUs (Intel Xeon), summing to 46 s.", "r²SCAN+SOC single point with band energies (4 atoms, 100 k-points, with a search for the band edges over many further k-points): 31 s on 16 vCPUs (Intel Xeon).", "Together these used 13 vCPU-minutes."]}}